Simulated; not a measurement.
{"formula": "CaAuIn5", "space_group": "P4/mmm", "property": "Mössbauer parameters", "of": {"nucleus": "197Au"}, "method": {"name": "r²SCAN", "program": "dft", "known_error": "Those of linear gold(I) were 11 to 38% too small, and those of square-planar gold(III) up to 1.9 mm/s off, most of all where the measured one is near zero."}, "notes": ["Spin–orbit coupling is left out, which can move the gradients at and beside Au and In. In our tests it moved some heavy elements' by next to nothing, and Bi's in Bi₂Se₃ by over half.", "The line was fitted to shifts from −1.47 to +2.45 mm/s, so one outside that range may be further off."], "structure": {"cell": {"a": 4.811, "c": 7.525}, "sites": [["Ca", "1a", 0, 0, 0], ["Au", "1b", 0, 0, 0.5], ["In", "1c", 0.5, 0.5, 0], ["In", "4i", 0, 0.5, 0.2914]], "relaxed_in": "r²SCAN", "starting_structure": "a calculated one from the Alexandria database"}, "values": {"sites": {"Au": {"isomer_shift_mm_per_s": null, "quadrupole_splitting_mm_per_s": 0.29, "Vzz_1e21_V_per_m2": 2.75, "asymmetry": 0, "Vzz_axis": "along c"}}}, "ground_state": {"method": "r²SCAN", "program": "dft", "energy_above_hull_meV_per_atom": 41, "magnetic_order": "none"}, "notes_on_the_results": {"notes": ["The parameters are for atoms at rest. Velocities are for the γ ray of 77.3 keV. The splitting has the sign of eQVzz, for the ground level's tabulated quadrupole moment Q of +547 mb (Stone, IAEA, INDC(NDS)-0833, 2021).", "At Au the isomer shift comes out as +2.76 mm/s.", "At Au, a coarser mesh of k-points changes the quadrupole splitting by 0.02 mm/s.", "By Löwdin's projections in the DFT code, Au's d orbitals hold 9.58 electrons, and dxy + dx²−y² − (dxz + dyz)/2 − dz² is −0.02, with z along the axis of Vzz. These counts move charge from anions to cations, so they compare only between sites with like neighbours, and to about 0.03 electron. A positive imbalance makes Vzz more positive, but uneven p orbitals, which aren't counted, often outweigh it.", "The isomer shift is against a source in Pt, from the density at the nucleus by a straight line that is fitted to the measured shifts of 12 sites. It misses those by nearly a fifth of their range, so the shift isn't given as a value."]}, "run_times": {"this_property": ["r²SCAN single point with electric field gradients (7 atoms, 2,268 k-points): 41 s on 4 vCPUs (Intel Xeon).", "r²SCAN single point with electric field gradients on a coarser k-mesh as a check (7 atoms, 1,210 k-points): 23 s on 4 vCPUs (Intel Xeon).", "r²SCAN single point (7 atoms, 512 k-points): 18 s on 4 vCPUs (AMD EPYC).", "Together these used 5.5 vCPU-minutes."]}}